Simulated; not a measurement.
{"formula": "PbHg2O2(SO4)", "space_group": "P-1", "property": "electric field gradients and quadrupole couplings", "method": {"name": "r²SCAN", "program": "dft", "known_error": "These runs use's own PAW data, which differ from the ground state's."}, "notes": ["The gradients are for atoms at rest. Vzz is the tensor's principal value of largest size. A coupling is the size of eQVzz/h, for the isotope's tabulated quadrupole moment Q (Stone, IAEA, INDC(NDS)-0833, 2021). A site's number counts its element's sites in the structure's order.", "Spin–orbit coupling is left out, which can move the gradients at and beside Pb and Hg. In our tests it moved some heavy elements' by next to nothing, and Bi's in Bi₂Se₃ by over half.", "The remaining notes are on the crystal's structure and ground state.", "The gap in r²SCAN is typically 20 to 30% too narrow, by our tests."], "caution": "The crystal's structure or ground state is in some doubt; see the notes after the results.", "structure": {"cell": {"a": 6.755, "b": 7.52, "c": 7.794, "alpha": 73.56, "beta": 62.99, "gamma": 65.01}, "sites": [["Pb", "2i", 0.1933, 0.3723, 0.2406], ["Hg", "2i", 0.215, 0.8519, 0.3075], ["Hg", "2i", 0.2971, 0.1328, 0.6913], ["S", "2i", 0.3053, 0.6271, 0.7839], ["O", "2i", 0.0208, 0.2873, 0.6073], ["O", "2i", 0.1241, 0.7763, 0.7086], ["O", "2i", 0.2928, 0.6936, 0.9512], ["O", "2i", 0.264, 0.4362, 0.843], ["O", "2i", 0.4155, 0.0165, 0.2431], ["O", "2i", 0.455, 0.3965, 0.3729]], "relaxed_in": "r²SCAN", "starting_structure": "a calculated one from the Open Quantum Materials Database"}, "values": {"sites": {"Pb": {"Vzz_1e21_V_per_m2": 13.3, "asymmetry": 0.45}, "Hg1": {"Vzz_1e21_V_per_m2": -62.0, "asymmetry": 0.05, "Vzz_axis": "towards a neighbouring O", "isotope": "201Hg", "quadrupole_coupling_size_MHz": 581, "highest_NQR_line_MHz": 290}, "Hg2": {"Vzz_1e21_V_per_m2": -62.4, "asymmetry": 0.06, "Vzz_axis": "towards a neighbouring O", "isotope": "201Hg", "quadrupole_coupling_size_MHz": 584, "highest_NQR_line_MHz": 292}, "S": {"Vzz_1e21_V_per_m2": -0.72, "asymmetry": 0.76, "isotope": "33S", "quadrupole_coupling_size_MHz": 1.21, "highest_NQR_line_MHz": 0.658}, "O1": {"Vzz_1e21_V_per_m2": -11.0, "asymmetry": 0.65, "isotope": "17O", "quadrupole_coupling_size_MHz": 6.82, "highest_NQR_line_MHz": 1.91}, "O2": {"Vzz_1e21_V_per_m2": 12.9, "asymmetry": 0.08, "isotope": "17O", "quadrupole_coupling_size_MHz": 7.97, "highest_NQR_line_MHz": 2.39}, "O3": {"Vzz_1e21_V_per_m2": 12.7, "asymmetry": 0.02, "isotope": "17O", "quadrupole_coupling_size_MHz": 7.86, "highest_NQR_line_MHz": 2.36}, "O4": {"Vzz_1e21_V_per_m2": 12.9, "asymmetry": 0.06, "isotope": "17O", "quadrupole_coupling_size_MHz": 7.98, "highest_NQR_line_MHz": 2.39}, "O5": {"Vzz_1e21_V_per_m2": -13.8, "asymmetry": 0.53, "isotope": "17O", "quadrupole_coupling_size_MHz": 8.54, "highest_NQR_line_MHz": 2.44}, "O6": {"Vzz_1e21_V_per_m2": 12.7, "asymmetry": 0.07, "isotope": "17O", "quadrupole_coupling_size_MHz": 7.84, "highest_NQR_line_MHz": 2.35}}}, "ground_state": {"method": "r²SCAN", "program": "dft", "energy_above_hull_meV_per_atom": 1, "magnetic_order": "none"}, "notes_on_the_results": {"notes": ["We haven't compared a gradient at Pb, Hg1 and Hg2 with measurement, so the known error doesn't cover it.", "The remaining notes are on the crystal's structure and ground state.", "The crystal's relaxation moved far from the starting structure."]}, "run_times": {"this_property": ["r²SCAN single point with electric field gradients (20 atoms, 144 k-points): 1.8 min on 4 vCPUs (Intel Xeon)."]}}